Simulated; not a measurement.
{"formula": "YZn4Ga3", "space_group": "P4/mmm", "property": "electric field gradients and quadrupole couplings", "method": {"name": "r²SCAN", "program": "dft", "known_error": "In our tests on 74 crystals, 83 quadrupole couplings of various elements lay typically 10% from the measured ones, and within 25% four times in five, though small ones can be far off."}, "notes": ["The gradients are for atoms at rest. Vzz is the tensor's principal value of largest size. A coupling is the size of eQVzz/h, for the isotope's tabulated quadrupole moment Q (Stone, IAEA, INDC(NDS)-0833, 2021). A site's number counts its element's sites in the structure's order."], "caution": "Some of these results are doubtful; see the notes after them.", "values": {"sites": {"Y": {"Vzz_1e21_V_per_m2": 3.5, "asymmetry": 0.0}, "Zn": {"Vzz_1e21_V_per_m2": -1.34, "asymmetry": 0.31, "isotope": "67Zn", "quadrupole_coupling_size_MHz": 3.95, "highest_NQR_line_MHz": 1.16}, "Ga1": {"Vzz_1e21_V_per_m2": 4.03, "asymmetry": 0.0, "Vzz_axis": "along c", "isotope": "69Ga", "quadrupole_coupling_size_MHz": 16.7, "highest_NQR_line_MHz": 8.34}, "Ga2": {"Vzz_1e21_V_per_m2": -1.62, "asymmetry": 0.0, "Vzz_axis": "along c (towards a neighbouring Ga)", "isotope": "69Ga", "quadrupole_coupling_size_MHz": 6.7, "highest_NQR_line_MHz": 3.35}}}, "structure": {"cell": {"a": 4.198, "c": 7.987}, "sites": [["Y", "1a", 0, 0, 0], ["Zn", "4i", 0, 0.5, 0.3221], ["Ga", "1b", 0, 0, 0.5], ["Ga", "2h", 0.5, 0.5, 0.1491]], "relaxed_in": "r²SCAN", "starting_structure": "a calculated one from the Alexandria database"}, "ground_state": {"method": "r²SCAN", "program": "dft", "energy_above_hull_meV_per_atom": 21, "magnetic_order": "none"}, "notes_on_the_results": {"notes": ["By Löwdin's projections, Ga1's p orbital along the axis of Vzz holds 1.09 electrons, and the two across it 1.22 each on average; Ga2's p orbital along the axis of Vzz holds 0.98 electrons, and the two across it 1.04 each on average. These counts move charge from anions to cations, so they compare only between sites with like neighbours, and to about 0.03 electron. In our tests an imbalance of under 0.2 electron followed the gradient poorly.", "At Y and Zn, a coarser mesh of k-points may change the gradient by up to a quarter, or by 0.04 × 10²¹ V/m² where it is small."]}, "run_times": {"this_property": ["r²SCAN single point with electric field gradients (8 atoms, 2,744 k-points): 13 s on 16 vCPUs (AMD EPYC).", "r²SCAN single point with electric field gradients (8 atoms, 1,280 k-points): 24 s on 4 vCPUs (AMD EPYC).", "r²SCAN single point (8 atoms, 648 k-points): 21 s on 4 vCPUs (AMD EPYC).", "Together these used 6.5 vCPU-minutes."]}}